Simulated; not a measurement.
{"material": "amorphous SiO₂/largely crystalline HfO₂ with an oxide layer of 50% Sn and 50% Te", "family": "dipole layers between amorphous silica and largely crystalline hafnia", "design": {"dopant": "Sn", "codopant": "Te", "share": 50}, "added_cations_1e14_per_cm2": {"Sn": 3.63, "Te": 3.63}, "method": "Learned potentials made this structure. NEP89 quenched the two films, and PET-MAD relaxed them, and then, with every mass set to 25 u, melted the middle of the stack at 5000 K, held it at 3200 K for 4.5 ps, cooled it to 1400 K in 9 ps and then to 100 K, and relaxed it. r²SCAN at 500 eV (PAW, Γ point, dipole correction) then relaxed it for up to 12 steps, towards 0.12 eV/Å. Atoms tagged 0 stayed where the potentials put them, and those tagged 2 moved as one body. The undoped stacks' and crystalline oxides' values were calculated beforehand in the DFT code, with the same PAW files. A threshold shift is the vacuum step of a blank, which is the same stack with a layer of HfO₂, less this stack's.", "check_against_measurements": "This method missed its check: for six elements, differences between mean shifts were 0.32 V off, where 0.25 was allowed and predicting no change gives 0.44. That supports a large change's direction, and not its size. The other quantities are unchecked. No measured shift was compared for Sn. No measured shift was compared for Te.", "limits": "There is no silicon channel, gate metal or fixed charge, and the layer was put at the interface by hand. The potentials have no explicit long-range electrostatics. PET-MAD's energies favour large dipoles more than r²SCAN's do, so it probably exaggerates differences between layers. The slab's free faces can set its gap. The melt's height is fixed by an assumed volume for each oxide, which the added thickness mostly repeats.", "note": "This is one small glass. Its step scatters from glass to glass by 0.6 to 1.2 V, depending on the layer, so only the mean of many is a prediction. A state's shares are as the DFT code divides it among the atoms, and another division would give other shares.", "zero_of_the_shifts": "The blank only adds HfO₂ to HfO₂, which should shift nothing, yet its vacuum step lies 0.26 ± 0.05 V from that of the stack with no layer, for an unknown cause. So the zero of these shifts is unsure by about that much, and those from the blank were mostly more negative than the measured ones.", "threshold_shift_of_all_cells_V": {"mean": -0.39, "standard_error": 0.078, "cells": 126, "mean_from_the_stack_with_no_layer": -0.134}, "r2SCAN": {"vacuum_step_hafnia_less_silica_eV": -1.794, "slab_gap_eV": 3.154, "highest_filled_state_shares": {"Si": 0.0, "O": 0.95, "Hf": 0.04, "Sn": 0.0, "Te": 0.01}, "lowest_empty_state_shares": {"Si": 0.01, "O": 0.52, "Hf": 0.03, "Sn": 0.21, "Te": 0.22}, "threshold_shift_V": 0.286, "largest_force_left_eV_per_angstrom": 0.08, "dopants": {"Sn": {"effective_coordination_number": 4.78, "oxygen_bond_angstrom": 2.02, "share_of_its_oxygens_on_Si": 0.22, "share_of_its_oxygens_on_Hf": 0.5}, "Te": {"effective_coordination_number": 3.16, "oxygen_bond_angstrom": 1.914, "share_of_its_oxygens_on_Si": 0.23, "share_of_its_oxygens_on_Hf": 0.46}}, "Si_O_Si_bridges": 44, "oxygens_on_one_Si": 8, "O_O_bonds": 0}, "structure_from_the_learned_potentials": {"cell_angstrom": [10.5, 10.5, 30.0], "elements": "Si O O O O O O Si O Si O O Si O Si Si O O O O O O O Si O Si Si Si O Si O O Si O Si O O O Si Si O O O O O O Si Si O O O O O O Si Si O O O O O Si Si O O O O Si O Si O Si O Hf Hf O Hf Hf Hf O O Hf Hf O O Hf Hf O Hf O O O O O O O Hf O Hf Hf O O O Hf O O O O O O Hf O O Hf O O O Hf O O O Hf O O O Hf O Hf O O O O O O O Hf Hf O Hf Hf O O O O O O Sn O O Te O O O O Te O Te O Sn O O O O Sn Te O O Sn", "tags": "000101010101000101100110101010011100000101101001111000110010110010111110122221212221221211212122211112212211221111111222222112211121212112212111111111111111111111111111", "positions_angstrom": [[4.192, 7.309, 6.385], [10.113, 2.678, 7.061], [5.676, 0.878, 5.263], [4.279, 4.427, 12.117], [7.445, 2.252, 6.768], [3.718, 6.951, 14.519], [2.158, 2.069, 6.539], [5.284, 9.986, 10.963], [2.629, 6.923, 6.157], [1.303, 2.54, 12.562], [1.363, 6.406, 8.485], [2.511, 5.37, 10.562], [7.486, 5.762, 8.719], [6.693, 7.176, 8.606], [5.198, 10.013, 6.082], [7.973, 0.355, 9.807], [8.448, 8.192, 6.518], [7.552, 5.248, 10.235], [9.116, 4.669, 12.192], [10.499, 6.681, 6.118], [5.989, 3.708, 5.395], [3.994, 3.333, 9.809], [2.255, 8.006, 10.464], [3.377, 1.341, 7.335], [3.657, 10.214, 11.057], [1.363, 6.176, 6.858], [10.133, 0.125, 12.069], [5.959, 2.256, 6.145], [6.338, 0.41, 10.075], [1.162, 3.162, 7.221], [6.44, 9.789, 7.103], [8.074, 7.116, 12.1], [1.59, 6.579, 10.064], [0.929, 10.11, 11.219], [8.837, 1.728, 7.365], [5.156, 6.067, 6.025], [8.263, 9.516, 8.921], [6.666, 4.734, 7.765], [5.213, 7.354, 9.223], [0.058, 5.378, 12.277], [4.788, 8.552, 5.479], [5.82, 2.43, 13.006], [4.891, 5.917, 9.914], [4.737, 2.256, 7.245], [6.779, 0.669, 14.784], [1.644, 3.34, 8.776], [6.424, 5.077, 6.171], [5.736, 0.912, 13.604], [8.776, 0.216, 11.193], [9.365, 10.029, 19.102], [2.113, 2.217, 13.91], [8.926, 6.031, 8.036], [8.643, 1.626, 8.973], [3.774, 10.405, 6.751], [5.438, 4.003, 13.139], [7.811, 5.547, 11.806], [4.245, 7.67, 7.982], [7.83, 5.786, 5.67], [5.344, 8.475, 10.378], [1.404, 4.589, 6.534], [0.073, 6.419, 13.537], [2.335, 9.309, 11.46], [8.938, 6.659, 6.525], [8.978, 0.225, 6.753], [1.049, 4.146, 12.596], [2.813, 1.052, 8.832], [0.251, 6.275, 10.93], [2.627, 2.442, 9.705], [2.072, 2.199, 11.184], [3.983, 4.766, 10.577], [9.851, 9.613, 13.308], [8.029, 9.513, 7.311], [0.249, 8.238, 18.28], [9.547, 1.498, 24.311], [4.299, 9.331, 23.21], [0.8, 7.892, 24.734], [6.048, 1.496, 24.311], [9.406, 5.265, 20.669], [9.547, 6.747, 24.31], [2.802, 2.924, 18.441], [2.549, 8.214, 22.917], [7.797, 9.334, 23.213], [2.549, 6.744, 24.307], [4.121, 4.965, 20.878], [0.795, 5.451, 24.676], [0.798, 4.08, 23.208], [9.09, 8.123, 19.973], [7.793, 5.454, 24.683], [0.916, 3.272, 18.978], [7.936, 7.645, 15.054], [7.799, 2.646, 24.737], [1.305, 1.67, 20.414], [6.048, 2.966, 22.921], [7.879, 6.64, 20.692], [7.799, 7.895, 24.737], [4.298, 7.892, 24.736], [7.797, 4.084, 23.211], [2.959, 7.573, 16.999], [6.214, 0.248, 20.688], [6.031, 5.516, 20.403], [7.751, 9.386, 21.053], [2.548, 2.964, 22.916], [4.296, 2.643, 24.735], [2.72, 0.196, 20.562], [7.793, 0.204, 24.685], [9.536, 0.244, 22.726], [4.509, 9.532, 21.04], [7.825, 2.224, 17.178], [0.801, 2.642, 24.735], [2.544, 0.24, 22.725], [2.276, 5.896, 20.574], [5.784, 9.222, 17.331], [0.8, 4.29, 20.993], [4.096, 8.357, 18.555], [9.36, 4.307, 18.959], [1.583, 5.368, 18.694], [3.152, 10.122, 18.741], [0.799, 9.33, 23.209], [9.547, 8.218, 22.922], [6.043, 0.243, 22.725], [0.795, 0.201, 24.678], [4.298, 4.081, 23.208], [2.545, 5.49, 22.724], [7.693, 4.151, 21.064], [2.858, 7.576, 19.886], [6.048, 6.744, 24.31], [6.042, 5.493, 22.724], [7.133, 7.797, 16.823], [7.953, 1.503, 20.733], [0.788, 9.707, 21.081], [4.299, 0.201, 24.681], [9.847, 1.949, 19.027], [6.049, 8.217, 22.922], [4.383, 1.548, 20.54], [9.536, 5.494, 22.724], [7.958, 2.79, 19.091], [9.942, 0.745, 20.648], [9.548, 2.968, 22.922], [2.548, 1.494, 24.308], [6.74, 0.66, 16.765], [4.298, 5.45, 24.68], [8.286, 7.473, 18.318], [6.29, 1.074, 18.848], [1.652, 5.355, 15.718], [0.555, 3.086, 16.914], [2.379, 10.3, 15.789], [1.032, 6.686, 17.236], [5.842, 10.254, 12.472], [5.477, 6.98, 19.195], [0.032, 4.319, 15.615], [2.406, 8.894, 13.014], [8.412, 9.708, 16.693], [10.455, 1.634, 12.596], [6.032, 3.867, 19.05], [3.106, 1.535, 15.513], [4.878, 4.278, 14.648], [10.21, 9.821, 17.313], [5.804, 6.378, 16.343], [9.156, 7.821, 13.614], [4.237, 0.708, 14.237], [0.591, 8.186, 15.718], [0.102, 6.885, 20.532], [9.791, 5.706, 16.663], [2.426, 8.466, 14.922], [4.16, 5.646, 15.853], [6.67, 4.961, 12.781], [4.857, 1.62, 16.801], [4.64, 2.408, 18.729]]}, "structure_after_r2SCAN": {"cell_angstrom": [10.5, 10.5, 30.0], "elements": "Si O O O O O O Si O Si O O Si O Si Si O O O O O O O Si O Si Si Si O Si O O Si O Si O O O Si Si O O O O O O Si Si O O O O O O Si Si O O O O O Si Si O O O O Si O Si O Si O Hf Hf O Hf Hf Hf O O Hf Hf O O Hf Hf O Hf O O O O O O O Hf O Hf Hf O O O Hf O O O O O O Hf O O Hf O O O Hf O O O Hf O O O Hf O Hf O O O O O O O Hf Hf O Hf Hf O O O O O O Sn O O Te O O O O Te O Te O Sn O O O O Sn Te O O Sn", "tags": "000101010101000101100110101010011100000101101001111000110010110010111110122221212221221211212122211112212211221111111222222112211121212112212111111111111111111111111111", "positions_angstrom": [[4.192, 7.309, 6.385], [10.113, 2.678, 7.061], [5.676, 0.878, 5.263], [4.368, 4.38, 12.07], [7.445, 2.252, 6.768], [3.937, 6.93, 14.531], [2.158, 2.069, 6.539], [5.306, 9.983, 10.944], [2.629, 6.923, 6.157], [1.331, 2.503, 12.556], [1.363, 6.406, 8.485], [2.544, 5.358, 10.566], [7.486, 5.762, 8.719], [6.693, 7.176, 8.606], [5.198, 10.013, 6.082], [7.984, 0.354, 9.806], [8.448, 8.192, 6.518], [7.566, 5.262, 10.239], [9.157, 4.651, 12.16], [10.499, 6.681, 6.118], [5.989, 3.708, 5.395], [4.005, 3.327, 9.768], [2.302, 7.992, 10.432], [3.377, 1.341, 7.335], [3.682, 10.208, 11.049], [1.363, 6.176, 6.858], [10.158, 0.099, 12.053], [5.959, 2.256, 6.145], [6.347, 0.414, 10.056], [1.162, 3.162, 7.221], [6.44, 9.789, 7.103], [8.186, 7.125, 12.098], [1.625, 6.567, 10.057], [0.963, 10.07, 11.227], [8.837, 1.728, 7.365], [5.156, 6.067, 6.025], [8.263, 9.516, 8.921], [6.666, 4.734, 7.765], [5.213, 7.354, 9.223], [0.107, 5.341, 12.25], [4.788, 8.552, 5.479], [6.009, 2.442, 12.924], [4.908, 5.912, 9.899], [4.737, 2.256, 7.245], [6.84, 0.635, 14.726], [1.644, 3.34, 8.776], [6.424, 5.077, 6.171], [5.827, 0.938, 13.534], [8.801, 0.187, 11.179], [9.474, 9.972, 19.025], [2.069, 2.176, 13.949], [8.926, 6.031, 8.036], [8.643, 1.626, 8.973], [3.774, 10.405, 6.751], [5.54, 3.989, 13.086], [7.87, 5.57, 11.799], [4.245, 7.67, 7.982], [7.83, 5.786, 5.67], [5.358, 8.468, 10.378], [1.404, 4.589, 6.534], [0.154, 6.354, 13.531], [2.378, 9.281, 11.442], [8.938, 6.659, 6.525], [8.978, 0.225, 6.753], [1.092, 4.109, 12.573], [2.813, 1.052, 8.832], [0.292, 6.27, 10.927], [2.636, 2.44, 9.699], [2.13, 2.174, 11.192], [4.014, 4.748, 10.551], [9.888, 9.607, 13.309], [8.029, 9.513, 7.311], [0.39, 8.203, 18.206], [9.648, 1.426, 24.243], [4.4, 9.259, 23.142], [0.902, 7.82, 24.667], [6.149, 1.424, 24.244], [9.51, 5.188, 20.6], [9.648, 6.675, 24.242], [2.921, 2.872, 18.383], [2.65, 8.143, 22.85], [7.898, 9.262, 23.146], [2.65, 6.672, 24.239], [4.236, 4.902, 20.815], [0.896, 5.38, 24.609], [0.899, 4.009, 23.141], [9.231, 8.058, 19.935], [7.894, 5.382, 24.616], [1.029, 3.206, 18.907], [8.058, 7.568, 15.047], [7.9, 2.574, 24.669], [1.41, 1.593, 20.343], [6.15, 2.895, 22.854], [8.001, 6.579, 20.622], [7.901, 7.824, 24.67], [4.399, 7.821, 24.668], [7.898, 4.012, 23.144], [3.068, 7.526, 16.983], [6.324, 0.17, 20.628], [6.14, 5.434, 20.326], [7.875, 9.327, 20.99], [2.65, 2.892, 22.849], [4.397, 2.571, 24.668], [2.819, 0.142, 20.501], [7.894, 0.133, 24.618], [9.637, 0.173, 22.658], [4.624, 9.451, 20.962], [7.935, 2.085, 17.131], [0.902, 2.571, 24.667], [2.645, 0.168, 22.657], [2.382, 5.828, 20.507], [5.876, 9.113, 17.24], [0.899, 4.21, 20.921], [4.199, 8.306, 18.532], [9.444, 4.248, 18.878], [1.696, 5.306, 18.634], [3.281, 10.091, 18.682], [0.9, 9.259, 23.141], [9.648, 8.147, 22.854], [6.145, 0.172, 22.658], [0.896, 0.13, 24.611], [4.399, 4.01, 23.141], [2.646, 5.418, 22.656], [7.798, 4.087, 20.996], [2.966, 7.52, 19.855], [6.15, 6.672, 24.243], [6.143, 5.421, 22.656], [7.238, 7.674, 16.806], [8.038, 1.438, 20.646], [0.865, 9.634, 21.01], [4.4, 0.13, 24.614], [9.958, 1.894, 18.978], [6.15, 8.146, 22.854], [4.475, 1.487, 20.506], [9.637, 5.422, 22.657], [8.066, 2.728, 19.007], [10.032, 0.684, 20.585], [9.649, 2.897, 22.854], [2.65, 1.423, 24.241], [6.819, 0.554, 16.693], [4.399, 5.379, 24.612], [8.446, 7.421, 18.268], [6.337, 0.946, 18.773], [1.794, 5.274, 15.667], [0.659, 3.04, 16.856], [2.589, 10.23, 15.73], [1.156, 6.634, 17.164], [5.887, 10.246, 12.441], [5.6, 6.894, 19.098], [0.176, 4.269, 15.547], [2.478, 8.812, 12.982], [8.507, 9.626, 16.642], [10.472, 1.616, 12.55], [6.126, 3.772, 18.987], [3.193, 1.508, 15.477], [4.93, 4.186, 14.594], [10.294, 9.76, 17.251], [6.028, 6.15, 16.278], [9.283, 7.789, 13.622], [4.299, 0.846, 14.113], [0.723, 8.122, 15.629], [0.228, 6.801, 20.466], [9.939, 5.647, 16.594], [2.582, 8.4, 14.889], [4.33, 5.568, 15.814], [6.727, 5.02, 12.795], [4.954, 1.579, 16.725], [4.735, 2.306, 18.674]]}, "run_times": ["melt and quench of 2 cells with the learned potential PET-MAD, 64 runs (168 atoms): 2,907 to 5,144 s each on 4 vCPUs (AMD EPYC).", "r²SCAN relaxation, 128 runs (168 atoms): 144 to 926 s each on 16 vCPUs (AMD EPYC, Intel Xeon).", "HSE06 single point, 4 runs (168 atoms): 432 to 620 s each on 16 vCPUs (AMD EPYC)."]}